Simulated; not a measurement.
{"formula": "Tl3Mg2PaSe6", "space_group": "C2/m", "property": "band gap", "method": {"name": "HSE06, without phonons or spin–orbit coupling, but for the values that name the coupling", "program": "dft", "known_error": "In our three tests on gaps that end in an empty f level, HSE06 without spin–orbit coupling lay 0 to 1.1 eV above the measured optical gap."}, "notes": ["The change that spin–orbit coupling makes to the gap is from HSE06 made self-consistent with it.", "Coordinates of k are in the reciprocal axes of the conventional cell.", "The remaining notes are on the crystal's structure and ground state.", "Few compounds of Pa have been made, so a missing competing phase is likelier than usual."], "structure": {"cell": {"a": 6.915, "b": 11.98, "c": 8.069, "beta": 106.55}, "sites": [["Tl", "2a", 0, 0, 0], ["Tl", "4g", 0, 0.3334, 0], ["Mg", "4h", 0, 0.1667, 0.5], ["Pa", "2d", 0, 0.5, 0.5], ["Se", "4i", 0.2331, 0, 0.7004], ["Se", "8j", 0.2333, 0.3333, 0.6994]], "relaxed_in": "r²SCAN+rVV10", "starting_structure": "a calculated one from the Alexandria database"}, "values": {"band_gap_eV": 1.79, "gap_type": "indirect", "valence_top_at": "zone-boundary point k = (0, 0, 0.5)", "conduction_bottom_at": "zone-boundary point k = (0.5, 0.5, −0.5)", "least_direct_gap_eV": 2.04, "least_direct_gap_at": "zone-boundary point k = (0, 0, 0.5)", "band_gap_with_spin_orbit_eV": 1.67, "least_direct_gap_with_spin_orbit_eV": 1.93}, "ground_state": {"method": "r²SCAN+rVV10", "program": "dft", "energy_above_hull_meV_per_atom": 0, "band_gap_eV": 1.32, "band_gap_with_spin_orbit_eV": 1.17, "magnetic_order": "none"}, "run_times": {"this_property": ["HSE06 single point with band energies, 2 runs (12 atoms): 74 s (18 k-points, bands at 1 k-point) and 2.1 min (48 k-points, bands at 4 k-points) on 16 vCPUs.", "HSE06+SOC single point with band energies (12 atoms, 18 k-points, bands at 1 k-point): 5.8 min on 32 vCPUs (Intel Xeon).", "Together these used 4.0 vCPU-hours."]}}